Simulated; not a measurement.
{"material": "amorphous Si₂N₂O", "defect": "interstitial H", "method": "These results are calculated by density functional theory, in the hybrid HSE06 unless a key names another functional. The film is modelled by 6 periodic cells, with no surface, which were chosen from 32 for a low energy, a wide gap and few dangling bonds. First the learned potential PET-MAD-S 1.6 quenched 1 from the melt at about 60 K/ps, with springs to keep hot anions from pairing; learned NEP potentials quenched 5 from the melt at about 4 K/ps and a chosen density, with springs against gas molecules, and the learned PET-MAD-S 1.6 annealed those. r²SCAN then aged each by keeping whichever of over 100 local disturbances lowered it, and r²SCAN+rVV10 relaxed it to zero stress. Plain r²SCAN then relaxed its atoms once more. Each site is a random hollow of a cell. The film only relaxes about the defect, and isn't melted or annealed with it, so an impurity that was there during growth may be bonded otherwise. The search can move the defect by a bond or more, and to another place at each charge. Our plane-wave PAW DFT code relaxed each charge at fixed volume and spin, first in r²SCAN (500 eV) from distorted starts and from the neighbouring charges' structures, and then in HSE06 (450 eV) from the best of those, at the k-point (¼, ¼, ¼), with Γ too for the band edges. Spin–orbit coupling and zero-point motion are left out. Charged cells have Kumagai and Oba's correction, and vertical levels that of Gake et al., both in our own code, with the film's dielectric constants from perturbation theory in r²SCAN, at Γ in one to three of its cells.", "known_error": "In our tests, mostly on vacancies, H and main-group guests in oxides and nitrides, a site's thermodynamic level in HSE06 moved by 0.05 eV in VASP at the same structures (root mean square), by 0.2 in a cell four times as large, and by 0.2 with 60% more starts, which moved a mean of six sites by 0.1. Most hardly moved, and a few by 1 eV or more. Those starts moved HSE06's vertical levels by 0.4 eV, and formation energies in both HSE06 and r²SCAN by 0.2, apart from two sites in Si₃N₄. Where we compared them, HSE06's gaps of such cells lay from about 1.5 eV under measured ones (SiO₂ and AlN) to about 1 over (Nb₂O₅), so whether a level near an edge is in a real film's gap isn't settled.", "check_against_measurements": "We found no measured level of an identified defect in an amorphous nitride. In HSE06, eleven vertical levels in amorphous oxides were 0.9 eV from measured absorption, photoemission and detrapping energies (root mean square), which misses our bar of 0.6, though an absorption also has the attraction that these leave out. The error in a change was 1.2 eV, against 2.1 for predicting none. HSE06's thermodynamic levels in two silicate glasses failed against redox potentials in melts: under 80% of pairs were in order, and changes were worse than predicting none. A melt compensates each charge and these cells don't, and the errors follow the defect's charge, by about 1 eV for each unit.", "definitions": "A level is the Fermi level at which two relaxed charges are equal in energy, whatever barrier lies between them. A vertical level keeps the atoms of its first charge, and has no attraction between electron and hole. Each method's edges are its own highest filled and lowest empty levels of the same cell with nothing added. They can be tail states, and they and the film's own traps can lie on the miscoordinated atoms that a fast quench leaves. U is the level at which a charge gains an electron less that at which it loses one. It is given only at sites where every carrier is on or beside the defect, so its mean needn't be the difference of the mean levels. A carrier counts as spread if under about half of it lies in a sphere of 15 atoms' volume. So small a cell can't hold a shallow, hydrogen-like state. A state with no unpaired electron is spin-restricted. Each method has its own state of each charge, which is the lowest that it found, except that one with a spread carrier has to be 0.7 eV lower to count, and one with a carrier trapped elsewhere 0.5 eV. Charges that weren't tried can be lower, as the film itself can trap further carriers. A bond is any contact within 0.45 Å of the covalent radii's sum that no third atom bridges at over 80°. Formation energies have the Fermi level at the method's own valence edge, and exchange atoms with H₂ molecules. They leave out what the glass itself gained, where undoing the defect shows a gain. An atom's spin or share is that in its Voronoi cell.", "charges_tried": ["+1", "0", "−1"], "site": "7 of 12", "place_angstrom": [6.46, 9.21, 6.88], "the_host_cells_atoms_by_number_of_bonds_in_r2scan": {"N": {"3": 44}, "O": {"2": 22}, "Si": {"4": 44}}, "structure_before_relaxing_made_from_the_r2scan_host": {"lattice_angstrom": [[11.022, -0.137, 0.061], [-0.137, 10.921, 0.035], [0.061, 0.035, 10.791]], "positions_angstrom": {"N1": [3.45, 0.89, 3.95], "N2": [7.99, 3.3, 9.17], "N3": [1.53, 9.65, 4.34], "N4": [6.12, 5.06, 7.89], "N5": [3.49, 0.44, 9.02], "N6": [10.26, 2.83, 3.14], "N7": [5.55, 7.4, 6.23], "N8": [6.37, 1.04, 4.39], "N9": [5.03, 4.61, 10.49], "N10": [3.64, 9.05, 10.58], "N11": [4.93, 0.68, 6.58], "N12": [4.88, 2.7, 8.5], "N13": [4.54, 2.79, 2.05], "N14": [6.62, 2.12, 0.44], "N15": [1.38, 8.79, 1.58], "N16": [0.16, 9.2, 6.72], "N17": [6.08, 4.74, 2.17], "N18": [4.64, 6.94, 9.14], "N19": [0.5, 1.02, 10.42], "N20": [4.67, 9.4, 4.94], "N21": [1.73, 7.89, 9.53], "N22": [10.86, 1.03, 7.78], "N23": [0.22, 6.28, 5.93], "N24": [6.95, 2.76, 6.6], "N25": [2.53, 2.38, 7.16], "N26": [7.3, 9.43, 4.46], "N27": [10.36, 9.59, 9.31], "N28": [8.84, 5.11, 7.34], "N29": [10.56, 7.89, 3.03], "N30": [3.05, 0.75, 0.91], "N31": [2.53, 7.8, 6.18], "N32": [8.3, 6.75, 2.13], "N33": [10.37, 7.36, 0.24], "N34": [9.1, 0.98, 10.05], "N35": [9.21, 7.87, 5.26], "N36": [0.75, 1.43, 5.12], "N37": [8.6, 5.72, 10.04], "N38": [2.05, 6.96, 3.7], "N39": [0.64, 3.85, 7.04], "N40": [9.26, 0.19, 4.24], "N41": [9.79, 4.44, 0.94], "N42": [3.1, 6.57, 0.95], "N43": [4.09, 9.12, 7.78], "N44": [10.11, 7.2, 8.21], "O45": [8.88, 10.09, 6.84], "O46": [9.87, 9.85, 1.2], "O47": [10.54, 3.34, 9.5], "O48": [2.37, 10.61, 6.56], "O49": [6.84, 0.93, 8.58], "O50": [6.06, 7.17, 3.55], "O51": [3.49, 4.93, 3.18], "O52": [5.25, 3.57, 4.64], "O53": [3.29, 4.76, 8.22], "O54": [2.64, 5.07, 5.75], "O55": [0.96, 5.16, 2.22], "O56": [7.74, 3.3, 3.99], "O57": [2.48, 2.73, 9.91], "O58": [1.22, 2.88, 1.32], "O59": [0.76, 0.7, 2.84], "O60": [7.61, 0.08, 2.02], "O61": [5.17, 0.2, 2.26], "O62": [9.73, 3.52, 5.61], "O63": [5.55, 10.76, 10.72], "O64": [5.86, 6.99, 0.84], "O65": [9.43, 5.41, 3.97], "O66": [7.38, 7.38, 8.23], "Si67": [5.92, 6.76, 7.84], "Si68": [9.25, 3.81, 4.11], "Si69": [10.39, 4.69, 6.56], "Si70": [5.65, 3.52, 0.91], "Si71": [5.9, 1.73, 7.52], "Si72": [6.59, 2.67, 4.93], "Si73": [6.59, 6.4, 2.18], "Si74": [6.31, 0.56, 1.16], "Si75": [4.82, 4.06, 3.15], "Si76": [1.79, 0.45, 4.12], "Si77": [10.37, 7.54, 6.53], "Si78": [-0.01, 8.1, 9.4], "Si79": [3.89, 10.71, 10.58], "Si80": [7.62, 0.06, 3.66], "Si81": [3.29, 2.1, 8.67], "Si82": [8.79, 9.6, 5.28], "Si83": [3.92, 1.23, 2.32], "Si84": [9.26, 6.14, 0.75], "Si85": [4.81, 4.37, 8.78], "Si86": [4.87, 0.24, 4.88], "Si87": [9.22, 4.12, 10.12], "Si88": [6.03, 8.3, 4.73], "Si89": [10.08, 10.69, 10.61], "Si90": [1.87, 6.44, 5.35], "Si91": [4.15, 8.36, 6.25], "Si92": [1.65, 9.28, 5.99], "Si93": [9.28, 7.0, 3.66], "Si94": [0.86, 2.12, 6.69], "Si95": [7.5, 4.04, 7.65], "Si96": [10.61, 1.26, 3.86], "Si97": [2.34, 4.12, 7.06], "Si98": [3.67, 10.72, 7.55], "Si99": [4.69, 6.29, 10.82], "Si100": [10.53, 1.73, 9.34], "Si101": [10.69, 8.48, 1.47], "Si102": [2.33, 8.04, 0.41], "Si103": [8.66, 6.42, 8.5], "Si104": [7.6, 1.76, 9.76], "Si105": [0.05, 3.86, 1.82], "Si106": [10.28, 10.24, 7.7], "Si107": [1.23, 8.39, 3.25], "Si108": [1.76, 1.75, 0.3], "Si109": [2.42, 5.86, 2.42], "Si110": [3.47, 8.23, 9.07], "H111": [6.46, 9.21, 6.88]}}, "gap_in_hse06_ev": 5.14, "gap_in_r2scan_ev": 4.16, "levels": [{"charges": "+1/0", "above_valence_edge_in_hse06_ev": 3.27, "below_conduction_edge_in_hse06_ev": 1.86, "above_valence_edge_in_r2scan_ev": 2.55}, {"charges": "0/−1", "above_valence_edge_in_hse06_ev": 1.92, "below_conduction_edge_in_hse06_ev": 3.22, "above_valence_edge_in_r2scan_ev": 1.23}, {"charges": "+1/−1", "above_valence_edge_in_hse06_ev": 2.6, "below_conduction_edge_in_hse06_ev": 2.54, "above_valence_edge_in_r2scan_ev": 1.89}], "vertical_levels": [{"from_charge": "0", "to_charge": "+1", "above_valence_edge_in_hse06_ev": 0.52, "below_conduction_edge_in_hse06_ev": 4.62}, {"from_charge": "0", "to_charge": "−1", "above_valence_edge_in_hse06_ev": 4.56, "below_conduction_edge_in_hse06_ev": 0.58}], "u_by_charge_in_hse06_ev": {"0": -1.36}, "states_in_hse06": [{"charge": "+1", "unpaired_electrons": 0, "carriers": "on or beside the defect", "lowest_of_the_charges_tried_at_fermi_levels": "below 2.60 eV", "formation_energy_in_hse06_ev": -2.01, "formation_energy_in_r2scan_ev": -1.31, "correction_included_in_hse06_ev": 0.3, "bonds_of_the_added_H": "N at 1.02 Å", "unpaired_electrons_tried_in_either_method": [0], "starts": {"HSE06": 1, "r²SCAN": 30}, "largest_force_ev_per_angstrom": 0.011, "relaxed_positions_of_atoms_that_moved_over_0.15_angstrom": {"N7": [5.48, 7.24, 6.2], "Si67": [5.9, 6.74, 8.0], "H111": [5.3, 6.33, 5.77]}}, {"charge": "0", "unpaired_electrons": 1, "carriers": "on or beside the defect", "formation_energy_in_hse06_ev": 1.27, "formation_energy_in_r2scan_ev": 1.24, "bonds_of_the_added_H": "N at 1.02 Å", "atoms_with_most_spin": [{"atom": "Si93", "spin": 0.45, "from_the_added_atom_angstrom": 2.1, "bonds": "O at 1.63, N at 1.70, N at 1.73 Å"}, {"atom": "H111", "spin": 0.19}], "unpaired_electrons_tried_in_either_method": [1], "starts": {"HSE06": 1, "r²SCAN": 30}, "largest_force_ev_per_angstrom": 0.046, "relaxed_positions_of_atoms_that_moved_over_0.15_angstrom": {"N16": [0.31, 9.22, 6.94], "N22": [11.03, 1.05, 7.88], "N29": [10.41, 7.87, 3.09], "N32": [8.22, 6.64, 1.9], "N35": [9.24, 8.16, 5.77], "O45": [8.99, 10.41, 6.96], "O65": [9.57, 5.29, 3.71], "Si77": [10.5, 7.6, 6.73], "Si82": [8.79, 9.78, 5.46], "Si93": [9.1, 6.82, 3.37], "Si106": [10.38, 10.3, 7.82], "H111": [8.65, 7.49, 5.29]}}, {"charge": "−1", "unpaired_electrons": 0, "lowest_of_the_charges_tried_at_fermi_levels": "above 2.60 eV", "formation_energy_in_hse06_ev": 3.18, "formation_energy_in_r2scan_ev": 2.48, "correction_included_in_hse06_ev": 0.25, "bonds_of_the_added_H": "Si at 1.50 Å", "unpaired_electrons_tried_in_either_method": [0], "starts": {"HSE06": 1, "r²SCAN": 22}, "largest_force_ev_per_angstrom": 0.008, "relaxed_positions_of_atoms_that_moved_over_0.15_angstrom": {"N16": [0.34, 9.19, 6.94], "N29": [10.4, 7.87, 3.04], "N35": [9.46, 8.03, 5.36], "O45": [9.0, 10.19, 6.86], "O50": [5.84, 7.31, 3.35], "O65": [9.59, 5.41, 3.91], "Si77": [10.48, 7.59, 6.62], "Si93": [9.07, 6.99, 3.75], "Si107": [1.07, 8.35, 3.28], "H111": [7.72, 6.85, 4.41]}}]}